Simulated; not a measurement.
{"step": "Mo(CH2CCH2)* → Mo* + CH2CCH2*", "face": "Mo(111)", "about": "Part of a network of reactions for the thermal atomic layer deposition of Mo on itself. The slab was cut from the crystal at rev-vdW-DF2's lattice (a = 3.149 Å), and is 9.7 Å thick, with its lowest 50% of atoms held. In rev-vdW-DF2 its surface energy is 8% above that of the lowest face that was tried, (110). In rev-vdW-DF2's tests of this slab with Cl, CO and an adatom, a finer k-mesh than the energies' moved an energy of adsorption by up to 0.03 eV (1.5%), a wider cell (where the site was the same) by 0.010 eV (0.6%), and more held layers by 0.06 eV (3.7%), where the percentages are of those energies' mean size.", "method": "Plane-wave PAW DFT in our DFT code. rev-vdW-DF2 made the structures and vibrations, from starts that learned potentials proposed, and r²SCAN+rVV10, optB88-vdW and RPBE are single points on those structures. optB88-vdW is close kin to rev-vdW-DF2, so their agreement shows little, and RPBE has no dispersion, so it binds large fragments too weakly. A star marks what is adsorbed. Each fragment is alone in its cell on a clean face, where a film that grows is crowded and rough. Energies are electronic, with no zero-point energy unless they say so. The slab is Mo84, with its lowest 42 atoms held, in a cell of 1.20 nm² by 25 Å, with a dipole correction. Its k-mesh is 2×2 shifted for structures and 3×3 shifted for energies, which are extrapolated from a Gaussian smearing of 0.2 eV. Each energy had a search for lower electronic states. rev-vdW-DF2's also tested for a magnet, and the other methods have spin only where it found one. Wavenumbers are with the slab held still, so by the reduced mass the stretch of a bond to one of its atoms is too low, by up to about half where that atom is much the lighter. Reactants and products are each at their lowest found, and apart, from runs that aren't among those timed here. Atoms count as bonded within 1.22 times the sum of their covalent radii plus 0.1 Å, and hollows of different stacking aren't told apart.", "search": "The learned potential PET-MAD began 32 scans, and refined the lowest, which it also tried at 24 other places. Another learned potential climbed from 32 copies of the lowest tops. DFT tried 2 of the lowest paths, and a lower one may exist. Moves between sites and conformers are taken to be faster than the step. One calculator jumped between all these structures, which is the likely cause of any warning on its trajectory's energy.", "known_errors": ["Against 15 barriers of small molecules on Ru, Rh, Ir and NiAl, derived from measurements (three are those of functionals that match molecular beams, one of them RPBE), the mean absolute error was 0.41 eV (46% of the mean size) in rev-vdW-DF2, 0.50 (55%) in r²SCAN+rVV10, 0.35 (39%) in optB88-vdW and 0.16 (18%) in RPBE. On average rev-vdW-DF2 put the 7 from the gas 0.56 eV (77%) too low, the 5 splittings on the surface 0.29 eV (31%) too low and the 3 recombinations 0.28 eV (22%) too high. In rev-vdW-DF2, 29 differences between them of over 0.2 eV (0.87 on average) were 58% off, and 86% had the right sign. So rev-vdW-DF2 missed our pass mark (0.2 eV and 25%, with differences under 50% off and 85% right in sign). RPBE met it. Trends between faces are barely tested. No measured case had a halogen, a precursor or a large ligand, or was on Mo or a silicide.", "In all 26 whole reactions that were checked against tabulated enthalpies (of metal halides, carbonyls and RuO₄), all four methods put the way from the gaseous precursor to the film too far uphill, by a mean 1.6 to 1.9 eV a molecule (47% to 57% of the mean size). Their spread doesn't show this error, and how it's shared among the steps is unknown.", "A random 162 steps were searched again on PET-MAD alone, about three times as hard and from another seed. In rev-vdW-DF2 its top was over 0.1 eV lower (about 14% of a typical barrier) in 24, and that much higher in 11. Only 10 of the lower ones were converged saddles that lead to the products, and those were at most 0.5 eV lower.", "As a test of the program alone, VASP made r²SCAN+rVV10 single points on the same structures for 1099 steps of smaller fragments without spin. Its barriers differed from our DFT code's by a mean 0.004 eV (0.6% of their mean size), and by at most 0.03."], "outcome": "The top is a saddle that was converged on DFT's forces, with a negative curvature along its mode. DFT relaxations from its two sides gave the structures before and after it. Those could stop at 0.05 eV/Å, so either may be a shelf and no true minimum.", "top_above_the_reactants_eV": {"rev-vdW-DF2": 0.68, "r²SCAN+rVV10": 0.82, "optB88-vdW": 0.64, "RPBE": 0.79, "range": "0.18 eV, 25% of their mean size (0.18 eV without RPBE)"}, "reaction_energy_eV": {"rev-vdW-DF2": 0.24, "r²SCAN+rVV10": 0.36, "optB88-vdW": 0.17, "RPBE": 0.24, "range": "0.19 eV, 75% of their mean size (0.19 eV without RPBE)", "signs": "agree"}, "rates": {"about": "By transition-state theory, at kT/h over the highest in free energy of the top and the two sides, with no tunnelling, diffusion or count of equivalent paths. Where two fragments meet, a constant is per site, and is to be multiplied by both coverages. The adsorbate's atoms vibrate harmonically on a rigid slab, with imaginary modes and those under 50 cm⁻¹ raised to that, which understates the entropy of what is loosely bound.", "°C": [200, 300, 400], "forward": {"rev-vdW-DF2_zero_point_change_to_the_top_eV": -0.04, "rev-vdW-DF2_prefactor_over_the_top_at_300_°C_per_s": "1.3e+13", "log10_rate_constant_per_s": {"rev-vdW-DF2": [6.3, 7.5, 8.4], "r²SCAN+rVV10": [4.8, 6.3, 7.4], "optB88-vdW": [6.7, 7.9, 8.7], "RPBE": [5.1, 6.6, 7.6], "range": [1.9, 1.6, 1.3], "range_without_RPBE": [1.9, 1.6, 1.3]}}, "backward": {"rev-vdW-DF2_zero_point_change_to_the_top_eV": -0.01, "rev-vdW-DF2_prefactor_over_the_top_at_300_°C_per_s": "3.7e+12", "log10_rate_constant_per_s": {"rev-vdW-DF2": [8.1, 8.9, 9.4], "r²SCAN+rVV10": [7.8, 8.7, 9.3], "optB88-vdW": [7.7, 8.6, 9.2], "RPBE": [6.8, 7.8, 8.5], "range": [1.3, 1.1, 0.9], "range_without_RPBE": [0.4, 0.3, 0.2]}}}, "in_rev-vdW-DF2": {"apart": {"Mo(CH2CCH2)*": "Mo to 7 Mo; C to 1 Mo (×3); H to 1 Mo (×2)", "Mo*": "Mo to 7 Mo", "CH2CCH2*": "C to 2 Mo; C to 3 Mo; C to 1 Mo"}, "along_the_path": {"before": {"eV_against_the_top_on_the_structures_mesh": -0.68, "parting_Mo1–C2_Å": 2.34, "bonded": "Mo to 7 Mo; C to 1 Mo (×3); H to 1 Mo (×2)"}, "top": {"eV_against_the_top_on_the_structures_mesh": 0.0, "parting_Mo1–C2_Å": 2.92, "bonded": "Mo to 7 Mo; C to 2 Mo (×2); C to 1 Mo"}, "after": {"eV_against_the_top_on_the_structures_mesh": -0.04, "parting_Mo1–C2_Å": 3.29, "bonded": "Mo to 7 Mo; C to 2 Mo (×3)"}}, "at_the_top": {"bonds_to_the_slab_Å": {"Mo1–Mo(s)": [2.4, 2.57, 2.73, 2.76, 2.99, 2.99, 3.01], "C2–Mo(s)": [2.42, 2.45], "C5–Mo(s)": [2.17, 2.23], "C6–Mo(s)": [2.44]}, "own_bonds_Å": {"C2–H3": 1.12, "C2–H4": 1.11, "C2–C5": 1.45, "C5–C6": 1.45, "C6–H7": 1.1, "C6–H8": 1.11}, "bader_charge_e": -1.1, "bader_charges_e": {"Mo1": -0.05, "C2": -0.35, "H3": -0.03, "H4": 0.03, "C5": -0.42, "C6": -0.28, "H7": 0.02, "H8": -0.01}, "work_function_eV": {"clean": 4.27, "with_it": 4.17}, "d_band_centre_of_the_bonded_atoms_when_clean_eV": -0.16, "largest_move_of_a_slab_atom_Å": 0.14, "wavenumbers_cm-1": "64 118 129 150 204 214 234 283 484 527 570 658 741 861 958 980 1130 1183 1350 1389 2744 2858 2888 3010", "structure_Å": "Mo1 0.00 0.00 0.84; C2 -0.07 -2.79 1.67; H3 -0.13 -1.99 2.45; H4 -0.89 -3.53 1.78; C5 1.27 -3.31 1.47; C6 2.29 -2.33 1.77; H7 3.34 -2.65 1.76; H8 2.06 -1.63 2.60; Mo(s) 0.03 -0.06 -1.56; Mo(s) -2.54 0.40 -0.69; Mo(s) 0.87 -2.51 -0.57; Mo(s) 1.75 1.89 -0.68; Mo(s) -0.81 2.32 0.09; Mo(s) 2.57 -0.57 0.10; Mo(s) -1.70 -2.03 0.07; Mo(s) 1.71 -4.97 0.14"}}, "doubts": ["Some of these results are doubtful; see the notes after them."], "notes_on_the_results": {"doubts": ["On a rigid slab the saddle has no imaginary mode, so its lowest one is left out of the rates."]}, "run_times": ["a search for a fragment's poses with the learned potential PET-MAD (92 atoms): 533 s on 16 vCPUs (AMD EPYC).", "a search for a step's saddles with the learned potential PET-MAD (92 atoms): 1,953 s on 16 vCPUs (Intel Xeon).", "rev-vdW-DF2 search for a saddle and its ends in our DFT code, with the learned potential PET-MAD choosing the steps, 2 runs (92 atoms): 2,018 to 3,925 s each on 16 vCPUs (Intel Xeon).", "rev-vdW-DF2 relaxation of a slab in our DFT code (84 atoms): 71 s on 16 vCPUs (Intel Xeon).", "rev-vdW-DF2 single point on a slab in our DFT code, with a search for lower electronic states, 3 runs (84 to 92 atoms): 55 to 929 s each on 16 vCPUs (AMD EPYC, Intel Xeon).", "r²SCAN+rVV10 single point on a slab in our DFT code, with a search for lower electronic states, 2 runs (84 to 92 atoms): 183 to 725 s each on 16 vCPUs (AMD EPYC, Intel Xeon).", "optB88-vdW single point on a slab in our DFT code, with a search for lower electronic states, 2 runs (84 to 92 atoms): 79 to 81 s each on 16 vCPUs (AMD EPYC, Intel Xeon).", "RPBE single point on a slab in our DFT code, with a search for lower electronic states, 2 runs (84 to 92 atoms): 79 to 168 s each on 16 vCPUs (AMD EPYC, Intel Xeon).", "searches for saddles and their ends with a learned potential, and not DFT (92 atoms): 42 s on one shared H100.", "rev-vdW-DF2 force constants of an adsorbate by finite differences in our DFT code, 2 runs (92 atoms): 569 to 1,621 s each on 16 vCPUs (AMD EPYC, Intel Xeon)."]}